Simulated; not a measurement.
{"formula": "TaRh5Zn4", "space_group": "P4/mmm", "property": "plasma frequency and Fermi velocity", "method": {"name": "r²SCAN", "program": "The DFT code and BoltzTraP2 26.3.1", "known_error": "In our tests on 28 metals, its plasma frequencies missed the measured ones by 13% in the median and were mostly too high, most of all in the magnets Fe and FeSn, at 1.7 and 2.6 times the measured."}, "notes": ["BoltzTraP2 interpolated the bands from 952 irreducible k-points. The sums over the Fermi surface are at 300 K, without spin–orbit coupling. The plasma frequency is Drude's, unscreened. All electrons are taken to have one mean free path λ, which isn't calculated. Correlations that make electrons heavier are left out."], "values": {"plasma_frequency_eV": 4.09, "rms_fermi_velocity_1e5_m_per_s": 4.87, "resistivity_times_mean_free_path_1e-16_ohm_m2": 15.0, "lowest_plasma_frequency_eV": 3.37, "highest_plasma_frequency_eV": 4.41, "resistivity_times_mean_free_path_along_best_axis_1e-16_ohm_m2": 12.7, "resistivity_times_mean_free_path_along_worst_axis_1e-16_ohm_m2": 24.1}, "structure": {"cell": {"a": 3.084, "c": 14.643}, "sites": [["Ta", "1a", 0, 0, 0], ["Rh", "1d", 0.5, 0.5, 0.5], ["Rh", "2h", 0.5, 0.5, 0.1026], ["Rh", "2h", 0.5, 0.5, 0.3022], ["Zn", "2g", 0, 0, 0.2104], ["Zn", "2g", 0, 0, 0.4027]], "relaxed_in": "r²SCAN", "starting_structure": "a calculated one from the Alexandria database"}, "ground_state": {"method": "r²SCAN", "program": "dft", "energy_above_hull_meV_per_atom": 94, "magnetic_order": "none"}, "notes_on_the_results": {"notes": ["The plasma frequency is 4.41 eV in the ab plane and 3.37 along c, with a root mean square of 4.09. On their own k-mesh, these sums have 0.38 states per eV and atom at the Fermi level.", "The resistivity times λ is 12.7 × 10⁻¹⁶ Ω m² in the ab plane and 24.1 along c, with a harmonic mean of 15.0."]}, "run_times": {"this_property": ["r²SCAN single point with band energies (10 atoms, 324 k-points, bands at 70 k-points): 13 s on 4 vCPUs (Intel Xeon).", "r²SCAN single point with band energies, 6 runs (10 atoms, 324 k-points): from 8 s (bands at 387 k-points) to 30 s (bands at 952 k-points) on 16 vCPUs, summing to 97 s.", "BoltzTraP2, band interpolation and Boltzmann transport, 4 runs (10 atoms, 12 bands): from 4 s (387 irreducible k-points) to 11 s (952 irreducible k-points) on 4 vCPUs (AMD EPYC), summing to 25 s.", "Together these used 28 vCPU-minutes."]}}